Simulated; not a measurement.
{"what": "Modifying a surface, as before an etch: added HF, on GaN(0001), with NH₂ on three in four of the top Ga atoms and NH₃ on the rest", "coverage": "1 HF molecule in the cell, which is 1.0 per nm², or 1/12 for each (1×1) cell of the unreconstructed face", "series": "The coverage changes, through 1, 2, 4, 6 and 8 in the cell.", "method": "Plane-wave PAW DFT in our DFT code, with a smooth cutoff centred on 570 eV, a Γ-centred 2×2 mesh, a dipole correction, and Gaussian smearing of 0.02 eV, extrapolated to zero. Slabs and gases were relaxed in r²SCAN+rVV10. RPBE, rev-vdW-DF2 and HSE06 are single points on the r²SCAN+rVV10 structures and lattice, and of those only rev-vdW-DF2 has dispersion. The cell keeps the untreated lattice, so a modified layer can be strained. Energies have no zero-point, thermal or spin–orbit terms, and none is a barrier. Each slab's energy had a search for lower electronic states, spin-polarised ones included (a lighter one in HSE06). Each gas is the lowest of a few shapes, in each functional's own lowest spin, which needn't be the measured ground state.", "starting_surface": "Ga₄₈H₃₆N₆₀, over 104.9 Å². The slab was cut from the bulk crystal, with 4 bilayers, and H on three in four of the back's N atoms, which fills its bands. The lowest 2 bilayers and those H are held. The best arrangements from annealing with the learned potential PET-MAD-S were at most 0.01 eV lower in DFT. The slab is undoped, so the field of the crystal's spontaneous polarisation isn't screened by carriers.", "search": "Basin hopping with short anneals, on the learned potentials PET-MAD-XS and PET-MAD-S (1.6), which have no spin, tried 4,146 structures, with the added atoms on the surface, in its bonds and beneath it. The lowest structures on like materials, at a neighbouring coverage (after a further search) and with other added elements were also tried here, first on a learned potential. The surface's own atoms could move, but none was added or lost. A structure didn't count if a molecule had come off (but for a hydride that hydrogen bonds hold), if two like added atoms had bonded, if one lay among the held atoms, or if it stood over 6 Å above the starting top. DFT calculated 15 of them and relaxed 8, with PET-MAD-S choosing the optimiser's steps. The lowest in this cell needn't be the real surface's form, nor one that it can reach.", "known_errors": "This surface's values haven't been checked against measurements. On elemental metals, r²SCAN+rVV10 overbound 14 measured adatoms by a mean 12% of their bonds (0.41 eV), and RPBE erred by 5%. Against nine measured enthalpies of reactions among main-group gases, the bare electronic energies were off by a mean 2% (0.16 eV) in r²SCAN+rVV10, 8% in RPBE, 5% in rev-vdW-DF2 and 2% in HSE06. Against four of tungsten's fluorides, which also lack spin–orbit coupling, r²SCAN+rVV10 overbound by a mean 7% (0.9 eV). Removal energies haven't been checked against measurements, and aren't etch rates. They can jump by several eV between coverages, with how well the hole heals. Of about 1,600 whose remaining atoms another calculation also reached, a fifth were over 10% lower with the rest in its lowest known form. RPBE's removal energies can be far below the others'. In one test each on Si, TiN and HfO₂, relaxing the slabs in RPBE at its own volume raised them by 1, 5 and 19% (up to 0.65 eV), which closed under a fifth of that difference. A second search, twice as hard and from another seed, ended over 0.05 eV a cell above or below the first in 3 of 78 plain overlayers, and in 33 of 76 rebuilt layers. Those 33 differed by a median 3% of the mean reaction energy (0.04 eV), and four by over 10%. On the same structures and one k-point, VASP differed from our DFT code by a mean 0.7% in both 173 reaction energies (0.01 eV) and 100 removal energies (0.03 eV).", "lowest_structure_in_r²SCAN+rVV10": "The added atoms lie on the surface, and break none of its back bonds. Still whole: 0 of the 1 HF. Formed, and still on the surface: 1 NH₃.", "reaction_energies_eV (negative is downhill)": [{"reaction": "HF(g) → HF(surface, split or whole)", "mean_from_the_starting_surface": {"r²SCAN+rVV10": -1.64, "RPBE": -1.55, "rev-vdW-DF2": -1.55, "HSE06": -1.51}, "methods_on_its_sign": "they agree"}], "taking_off_an_atom": {"about": "The energy to take one atom of the surface into the gas, alone or with ligands from within 5 Å. PET-MAD-S ranked up to 12 unlike atoms that have enough within that reach, mostly with only their own and the nearest others, and DFT relaxed what the easiest of those left behind. That had no further search, so each value is an upper bound on its reaction's energy in this cell. A lone atom was taken from a modified site. Bonds and moves are net changes, since a like atom can drop into the hole. Only these products were tried.", "from_this_surface": [{"leaves_as": "NH₃(g)", "its_unpaired_electrons_in_r²SCAN+rVV10": 0, "energy_eV": {"r²SCAN+rVV10": 0.35, "RPBE": 0.01, "rev-vdW-DF2": 0.3, "HSE06": 0.17}, "methods_on_the_sign": "too near zero to tell", "its_ligands": "It had 3 of its 3 ligands already.", "atoms_tried": 12, "largest_move_of_the_rest_Å": 0.32}]}, "the_modified_layer": {"about": "All in r²SCAN+rVV10, as means over each group. For the surface's own atoms, two numbers are the values before and after the modification. Bonds are judged by distance. A back bond joins two of the starting surface's atoms, other than H and terminal groups, and counts as broken once it's 25% longer or another atom has gone into it. ICOHP (more negative for a stronger covalent bond, and not a bond energy) and the bond order ICOBI come from our DFT code's own, still provisional projection, and compare only between bonds of the same elements. Bader's charges are left out where their basins are in doubt. Löwdin's depend on the projection, and show only trends.", "added_atoms": [{"atoms": "1 F, bonded to 1 Ga", "height_over_those_Å": 1.85, "Bader_charge_e": -0.8, "Löwdin_charge_e": -0.54, "F–Ga": {"length_Å": 1.853, "ICOHP_eV": -5.8, "ICOBI": 0.5}}, {"atoms": "1 H, bonded to 1 N", "height_over_those_Å": 0.59, "Bader_charge_e": 0.36, "Löwdin_charge_e": 0.33, "H–N": {"length_Å": 1.013, "ICOHP_eV": -8.78, "ICOBI": 0.9}}], "lowest_and_highest_added_atom_over_the_starting_top_Å": [-0.71, 2.35], "mean_distance_to_the_nearest_like_added_atom_Å": {"F": 11.01, "H": 11.01}, "the_surface's_atoms": [{"atoms": "1 Ga, bonded to 1 F of the added atoms", "rise_Å": -0.13, "Bader_charge_e": [1.69, 1.76], "change_of_Löwdin_charge_e": 0.11, "back_bonds_an_atom": {"before": 3.0, "kept": 3.0}, "kept_back_bonds": {"to": "N", "length_Å": [1.948, 1.918], "ICOHP_eV": [-5.66, -6.01], "ICOBI": [0.665, 0.698]}}, {"atoms": "1 lifted N, bonded to 1 H of the added atoms", "rise_Å": 2.28, "Bader_charge_e": [-1.3, -1.11], "change_of_Löwdin_charge_e": 0.04}], "broken_back_bonds_in_the_cell": 0, "held_by_hydrogen_bonds_alone": {"NH₃": 1}}, "levels_eV": {"about": "The edges are the highest filled and lowest empty levels on the mesh, from the vacuum over the top face. The whole slab's are often states of its untreated back, so the upper half's take only levels with a third or more of their weight above about the starting slab's middle, and can jump by 1 eV or more as a level crosses that share. They are a thin slab's, which may be surface states, and aren't the bulk's ionisation energy or electron affinity.", "edges": {"r²SCAN+rVV10": {"before": {"whole_slab": [-5.29, -2.61], "upper_half": [-5.29, -1.78]}, "after": {"whole_slab": [-5.15, -2.48], "upper_half": [-5.15, -1.64]}}, "HSE06": {"before": {"whole_slab": [-5.84, -2.39], "upper_half": [-5.84, -1.61]}, "after": {"whole_slab": [-5.71, -2.27], "upper_half": [-5.71, -1.48]}}}, "rise_of_the_vacuum_level_over_the_held_atoms'_potential": {"r²SCAN+rVV10": -0.13, "RPBE": -0.13, "rev-vdW-DF2": -0.14, "HSE06": -0.12}}, "other_structures": {"others_that_r²SCAN+rVV10_relaxed_to_within_0.01_to_0.2_eV_a_cell": 2}, "structure": {"about": "Relaxed in r²SCAN+rVV10, in Cartesian Å, and without its 81 deepest atoms.", "cell": [[11.006, 0.0, 0.0], [-5.503, 9.531, 0.0], [0.0, 0.0, 31.0]], "added": ["H 2.50 1.32 16.18", "F -3.78 9.49 13.12"], "others": ["H -2.16 9.46 16.19", "N 2.98 0.66 15.59", "H 2.29 0.24 14.97", "H 4.04 1.27 13.91", "H -3.35 5.84 13.84", "H -1.19 2.23 13.81", "H 7.65 2.44 13.75", "H 3.84 5.10 13.73", "H 6.71 3.75 13.72", "H -1.79 8.05 13.70", "H -0.26 8.55 13.70", "H 1.79 8.67 13.70", "H 2.68 3.45 13.70", "H 1.88 5.45 13.67", "H 1.61 2.26 13.65", "H 1.04 6.81 13.64", "H 4.45 8.87 13.62", "H 8.13 0.51 13.62", "H 5.31 7.41 13.62", "H 0.01 1.15 13.62", "H -3.62 7.44 13.60", "H -0.04 4.28 13.60", "H 5.43 5.27 13.59", "H -0.85 5.77 13.59", "H -1.76 4.32 13.57", "H 4.82 2.69 13.54", "H 5.66 1.21 13.54", "H 3.61 7.40 13.53", "N -0.87 7.83 13.33", "N 1.77 3.21 13.32", "N 7.26 0.08 13.31", "N 7.56 3.36 13.31", "N 1.91 6.40 13.31", "N 10.07 1.39 13.31", "N 4.76 1.68 13.31", "N 4.66 4.66 13.31", "N 7.12 6.51 13.30", "N -0.88 4.78 13.28", "N 4.48 7.91 13.27", "Ga -0.91 7.93 11.42", "Ga 7.35 3.19 11.41", "Ga 7.32 6.36 11.41", "Ga 10.08 1.58 11.41", "Ga 1.83 3.17 11.41", "Ga 1.83 9.53 11.40", "Ga 4.59 4.76 11.40", "Ga 1.83 6.36 11.40", "Ga 4.59 1.60 11.33", "Ga -0.91 4.77 11.29", "Ga 4.57 7.94 11.29", "Ga 1.82 0.00 11.27", "N -1.83 9.53 10.75", "N 6.43 4.77 10.75", "N 0.91 7.94 10.75", "N 6.43 1.60 10.74", "N -1.84 6.36 10.74", "N -1.82 3.17 10.73", "N 3.67 3.18 10.73", "N 0.91 1.60 10.73", "N 0.93 4.76 10.72", "N 6.41 7.94 10.72", "N 3.66 6.34 10.72", "N 9.16 0.01 10.71"]}, "beyond_DFT": {"method": "The RPA is exact exchange and the random-phase approximation's correlation on PBEsol's orbitals, in our DFT code, as single points without spin on the r²SCAN+rVV10 structures, and rSE adds renormalised single excitations. The slabs have one shifted k-point, or 2×2 where that needed a large correction, and 10 Å or more of vacuum, and the response a cutoff of 200 eV, with our DFT code's own corrections for the mesh and that cutoff. A 2×2 mesh moved three such energies by at most 2%, and six with large corrections by 1 to 22% (about 0.02 eV at most). 400 eV moved three on Si(100) by about 1%. These values haven't been checked against measurements.", "k_mesh": "1×1", "reaction": "HF(g) → HF(surface, split or whole)", "mean_from_the_starting_surface_eV": {"RPA": -1.52, "RPA+rSE": -1.64}}, "run_times": ["r²SCAN+rVV10 relaxation of the starting surface in our DFT code, with other functionals' single points (144 atoms): 469 s on 16 vCPUs (AMD EPYC).", "r²SCAN+rVV10 relaxations of a gas in our DFT code, with other functionals' single points, 2 runs (2 to 4 atoms): 56 to 1,851 s each on 8 vCPUs (AMD EPYC).", "relaxations with the treatment undone, on the learned potential PET-MAD-S (1.6): 109 s on 16 vCPUs (AMD EPYC 9755).", "HSE06 single points in our DFT code, from r²SCAN+rVV10's states, 2 runs (144 to 146 atoms): 39 to 61 s each on one H100.", "basin hopping on the learned potentials PET-MAD-XS and PET-MAD-S (1.6), 3 runs (146 atoms): 1,638 to 2,771 s each on 16 vCPUs (AMD EPYC, Intel Xeon).", "r²SCAN+rVV10 relaxations of a coverage's candidates in our DFT code, with other functionals' single points (146 atoms): 3,456 s on 16 vCPUs (Intel Xeon).", "relaxations with a learned potential, and not DFT, 3 runs (146 atoms): 1 to 2 s each on one shared H100.", "r²SCAN+rVV10 relaxations of the surfaces that products leave behind, in our DFT code, with other functionals' single points (142 atoms): 397 s on 16 vCPUs (AMD EPYC).", "the RPA on PBEsol's orbitals, in our DFT code, 2 runs (144 to 146 atoms): 53 to 57 s each on one H100.", "the RPA on PBEsol's orbitals, in our DFT code (2 atoms): 10 s on one H200."]}